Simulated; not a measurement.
{"formula": "KIO3", "space_group": "R3m", "property": "piezoelectric response", "method": {"name": "r²SCAN, from the Berry phases and stresses of strained cells, the Born charges and the vibrations at Γ, at 0 K", "program": "dft", "known_error": "In our tests of r²SCAN on three crystals like wurtzite, d₃₃ was 2 to 20% from the measured one, and a soft crystal's coefficients, or those whose electrons' and atoms' parts largely cancel, can be much further off."}, "notes": ["The coefficients are the independent ones of one domain, in Voigt's notation, with x along a and y in the plane of a and b. e is for a held strain, and d for a free crystal. Both change sign in the inverted crystal.", "The values leave out spin–orbit coupling.", "The remaining notes are on the crystal's structure and ground state.", "The gap in r²SCAN is typically 20 to 30% too narrow, by our tests.", "With spin–orbit coupling a gap in r²SCAN is usually too narrow, so it needn't be nearer the real one than the gap without."], "caution": "Some of these results are doubtful; see the notes after them.", "values": {"largest_longitudinal_e_C_per_m2": 1.51, "largest_longitudinal_d_pC_per_N": 63.3, "largest_shear_d_pC_per_N": 59.5, "size_of_hydrostatic_d_pC_per_N": 47.8, "largest_longitudinal_g_mV_m_per_N": 419, "largest_thickness_coupling_k2_percent": 52.8, "largest_shear_thickness_coupling_k2_percent": 36.1, "largest_clamped_film_e31f_C_per_m2": 0.4, "largest_harvesting_figure_GPa": 1.1, "e_C_per_m2": {"e15": -0.97, "e22": 0.05, "e31": -0.62, "e33": -1.46}, "d_pC_per_N": {"d15": -54.6, "d22": -6.7, "d31": 7.8, "d33": -63.3}, "elastic_constants_GPa": {"C11": 53.0, "C12": 20.1, "C13": 18.7, "C33": 27.6, "C44": 19.0, "C14": 4.9}}, "structure": {"cell": {"a": 6.24, "c": 7.95}, "sites": [["K", "3a", 0, 0, 0], ["I", "3a", 0, 0, 0.5043], ["O", "9b", 0.1484, 0.8516, 0.3963]], "relaxed_in": "r²SCAN", "starting_structure": "a calculated one from the Materials Project"}, "ground_state": {"method": "r²SCAN", "program": "dft", "energy_above_hull_meV_per_atom": 8, "magnetic_order": "none"}, "notes_on_the_results": {"notes": ["The longitudinal e is largest in size along (x, y, z) = (0.00, −0.50, 0.87), at −1.51 C/m². Of that, −0.11 comes from the electrons with the atoms held, and −1.40 from the atoms' shifts.", "A plate's most nearly longitudinal thickness vibration has a coupling k² of up to 52.8%, with the plate's normal along c. Along it, the static permittivity with the cell held is 7.7, and the stiffness against stretching is 28 GPa. A shear thickness vibration's k² is up to 36.1%, with the normal along (x, y, z) = (0.00, 1.00, 0.07). Its motion is along (x, y, z) = (0.00, 0.06, 1.00), with an e of 0.98 C/m² in size and a stiffness at zero field of 18.9 GPa. The static permittivity along that normal is 10.1.", "In a film that its substrate holds in the plane, the transverse coefficient e₃₁,f, which is the charge on its faces for a stretch in the plane, is up to 0.40 C/m² in size, with the film's normal along (x, y, z) = (0.00, 0.40, 0.92). With that normal, e₃₁,f is +0.40 C/m² for a stretch along (x, y, z) = (1.00, 0.00, 0.00), against +0.21 for one across that. Of the +0.40, −0.01 comes from the electrons with the atoms held, and +0.41 from the atoms' shifts, to which the vibration at 334 cm⁻¹ (80% O and 20% I, by kinetic energy) gives +0.34. The harvesting figure e₃₁,f²/ε is up to 1.1 GPa, with the normal along (x, y, z) = (0.00, 0.41, 0.91), where the film's relative permittivity is 16.4.", "In size, the largest longitudinal d is 63.3 pC/N, along c. The largest voltage coefficient g of a plate with electrodes on its faces, which is d over the free crystal's permittivity, both along its normal, is 419 mV m/N, along c. The largest shear coefficient of any cut is 59.5 pC/N in size, with the field along (x, y, z) = (0.00, −0.89, 0.46), and the shear in a plane that contains the field. The hydrostatic coefficient, which is the polarisation that an equal pressure on all sides gives, is 47.8 pC/N in size. For a field along the polar axis, in whichever sense gives the larger result, the least of the three principal strain coefficients is −7.8 pC/N.", "Without the outer atoms of its molecular groups or complex anions, the crystal is within 0.2 Å of having an inversion centre. So the effect rests on the orientation that those have here.", "The remaining notes are on the crystal's structure and ground state.", "The crystal lies 8 meV per atom above another structure of this formula, one from the Materials Project in space group P1."]}, "run_times": {"this_property": ["r²SCAN DFPT Γ-point phonons, permittivity and Born charges with their ground state (5 atoms, 196 k-points, further k-points of its own for the field's response): 21 s on 16 vCPUs (Intel Xeon).", "r²SCAN single point with Berry-phase polarisation, 5 runs (5 atoms, 6×6×6 k-mesh): 8 to 11 s each on 4 vCPUs (Intel Xeon), summing to 51 s.", "Together these used 9.0 vCPU-minutes."]}}